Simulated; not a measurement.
{"formula": "LaRh2O6", "space_group": "P-31m", "property": "electric field gradients and quadrupole couplings", "method": {"name": "r²SCAN", "program": "dft", "known_error": "In our tests on 74 crystals, none a known magnet or with a U, 83 quadrupole couplings lay typically 10% from the measured ones, but small ones can be far off, and in four salts with nearly degenerate d orbitals Fe's Mössbauer splittings were mostly 1.6 to 3 times too large."}, "notes": ["The gradients are for atoms at rest. Vzz is the tensor's principal value of largest size. A coupling is the size of eQVzz/h, for the isotope's tabulated quadrupole moment Q (Stone, IAEA, INDC(NDS)-0833, 2021).", "The gradients are those of the magnetic state, whose order, uneven filling of the orbitals or slight distortion can give a site a gradient or an asymmetry that the structure's symmetry forbids. Where it makes a site's atoms differ, the largest is given. An NQR line leaves out the hyperfine field of that order, which would split it.", "The remaining notes are on the crystal's structure and ground state.", "r²SCAN can choose the wrong magnetic order, or give one to a crystal that really has none."], "caution": "The crystal's structure or ground state is in some doubt; see the notes after the results.", "values": {"sites": {"La": {"Vzz_1e21_V_per_m2": -7.04, "asymmetry": 0.0, "Vzz_axis": "along c", "isotope": "139La", "quadrupole_coupling_size_MHz": 35.0, "highest_NQR_line_MHz": 7.51}, "Rh": {"Vzz_1e21_V_per_m2": 0.99, "asymmetry": 0.0}, "O": {"Vzz_1e21_V_per_m2": -5.79, "asymmetry": 0.73, "isotope": "17O", "quadrupole_coupling_size_MHz": 3.58, "highest_NQR_line_MHz": 0.991}}}, "structure": {"cell": {"a": 5.188, "c": 5.146}, "sites": [["La", "1a", 0, 0, 0], ["Rh", "2d", "1/3", "2/3", 0.5], ["O", "6k", 0.3691, 0, 0.2916]], "relaxed_in": "r²SCAN", "starting_structure": "a calculated one from the Alexandria database"}, "ground_state": {"method": "r²SCAN", "program": "dft", "energy_above_hull_meV_per_atom": 62, "magnetic_order": "antiferromagnetic"}, "notes_on_the_results": {"notes": ["The remaining notes are on the crystal's structure and ground state.", "Without a U, the gap in r²SCAN of a compound with moments on an open d shell can be several times too narrow.", "The ground state leaves out spin–orbit coupling, which is strong on Rh, and can change or remove the moments, and with them the order and any gap."]}, "run_times": {"this_property": ["r²SCAN single point with electric field gradients (18 atoms, 500 k-points, spin-polarised): 33 s on 16 vCPUs (AMD EPYC)."]}}